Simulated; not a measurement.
{"formula": "LaMgGeSi", "space_group": "I4_1/amd", "property": "electric field gradients and quadrupole couplings", "method": {"name": "r²SCAN", "program": "dft", "known_error": "In our tests on 74 crystals, 83 quadrupole couplings of various elements lay typically 10% from the measured ones, and within 25% four times in five, though small ones can be far off."}, "notes": ["The gradients are for atoms at rest. Vzz is the tensor's principal value of largest size. A coupling is the size of eQVzz/h, for the isotope's tabulated quadrupole moment Q (Stone, IAEA, INDC(NDS)-0833, 2021)."], "caution": "Some of these results are doubtful; see the notes after them.", "values": {"sites": {"La": {"Vzz_1e21_V_per_m2": -1.1, "asymmetry": 0.4, "Vzz_axis": "at right angles to c", "isotope": "139La", "quadrupole_coupling_size_MHz": 5.5, "highest_NQR_line_MHz": 1.16}, "Mg": {"Vzz_1e21_V_per_m2": -0.22, "asymmetry": 0.8, "isotope": "25Mg", "quadrupole_coupling_size_MHz": 1.06, "highest_NQR_line_MHz": 0.289}, "Ge": {"Vzz_1e21_V_per_m2": 8.17, "asymmetry": 0.14, "isotope": "73Ge", "quadrupole_coupling_size_MHz": 38.7, "highest_NQR_line_MHz": 6.44}, "Si": {"Vzz_1e21_V_per_m2": 2.57, "asymmetry": 0.78}}}, "structure": {"origin_choice": 2, "cell": {"a": 4.351, "c": 37.304}, "sites": [["La", "8e", 0, 0.25, 0.2978], ["Mg", "8e", 0, 0.25, 0.125], ["Ge", "8e", 0, 0.25, 0.8274], ["Si", "8e", 0, 0.25, 0.7635]], "relaxed_in": "r²SCAN", "starting_structure": "a calculated one, made by putting other elements into a structure from the Materials Project or the Crystallography Open Database and relaxing it with the learned potential PET-OMat"}, "ground_state": {"method": "r²SCAN", "program": "dft", "energy_above_hull_meV_per_atom": 0, "magnetic_order": "none"}, "notes_on_the_results": {"notes": ["At Mg, Ge and Si, a coarser mesh of k-points may change the gradient by up to a quarter, or by 0.04 × 10²¹ V/m² where it is small."]}, "run_times": {"this_property": ["r²SCAN single point with electric field gradients (16 atoms, 675 k-points): 16 s on 16 vCPUs (AMD EPYC).", "r²SCAN single point with electric field gradients (16 atoms, 256 k-points): 33 s on 4 vCPUs (AMD EPYC).", "Together these used 6.5 vCPU-minutes."]}}